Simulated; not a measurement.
{"formula": "Cu9SbAs2S12", "space_group": "I-42m", "property": "lattice thermal conductivity", "of": {"temperature_K": 600}, "method": {"name": "the phonons' Boltzmann equation with three-phonon, four-phonon and isotope scattering but none by electrons, and wave-like tunnelling between branches, on forces from r²SCAN", "program": "The DFT code, phono3py 4.13 and FourPhonon 1.3, with our own scripts for the force constants", "known_error": "In our tests near 300 K, some in PBEsol, crystals that were too anharmonic for this method or had imaginary modes came out at 0.3 to 4 times the measured value."}, "notes": ["Sb and As are ordered here on sites with like surroundings, over which a real sample may mix them at random. The conductivity is the ordered model's. Scattering by disorder is left out, so the disordered alloy's may be several times lower, above all where it mixes unlike masses.", "In r²SCAN the crystal has no gap, or one of under 0.1 eV. Heat that electrons carry, which is most of a good metal's, is left out, and so is their scattering of phonons. In our test, InAs, InSb and black phosphorus, whose calculated gaps are under 0.1 eV, came within 13% of their measured conductivities. Cu, TiC and θ-TaN came within 15% of the lattice's part in published calculations that have that scattering, but W was 4 times as high. Al was about 2 to 3.5 times as high as published even without it. TiN, HfN, TaC and NbC, which were checked for their high values, were 4 to 9 times as high as published lattice parts.", "An element's sites are numbered in the order in which the structure lists them.", "The supercells' electrons are smeared by 0.2 eV, which weakens any anomaly that comes from the Fermi surface.", "Wavevectors q are in the reciprocal axes of the conventional cell.", "The values leave out spin–orbit coupling.", "The remaining notes are on the crystal's structure and ground state.", "r²SCAN puts Cu's and Ag's filled d levels too high, so such a compound's gap is typically 0.6 to 1.1 eV too narrow, and can close."], "caution": "Some of these results are doubtful; see the notes after them.", "values": {"conductivity_W_per_m_K": null}, "structure": {"cell": {"a": 5.295, "c": 31.734}, "sites": [["Cu", "2a", 0, 0, 0], ["Cu", "4d", 0, 0.5, 0.25], ["Cu", "4e", 0, 0, 0.3316], ["Cu", "8h", 0, 0.5, 0.0864], ["Sb", "2b", 0, 0, 0.5], ["As", "4e", 0, 0, 0.1679], ["S", "8i", 0.2394, 0.2394, 0.0452], ["S", "8i", 0.2461, 0.2461, 0.2094], ["S", "8i", 0.2514, 0.2514, 0.3732]], "relaxed_in": "r²SCAN", "starting_structure": "a calculated one from the Materials Project"}, "ground_state": {"method": "r²SCAN", "program": "dft", "energy_above_hull_meV_per_atom": 22, "magnetic_order": "none"}, "notes_on_the_results": {"notes": ["The conductivity isn't settled, since in displacements as large as thermal motion's at 600 K the cubic forces are 34.5% of the harmonic ones, and we trust force constants of the lattice at rest only up to 30%. Its phonons' widths are on average 7.4% of their frequencies. The fitted force constants give no imaginary phonon.", "The solution itself came to 2.19 W/(m K), as a mean over directions. That and the figures below may be far off, and count as no values. In our tests, crystals that were too anharmonic mostly came out at 0.4 to 0.9 times their measured conductivities, but CuI at 4 times. The force constants were fitted to the forces in 58 randomly displaced supercells, without the long-range forces of Born charges, which need a gap.", "By direction, the solution came to 2.28 W/(m K) in the plane of a and b, and 2.01 along c.", "The heat capacity is 2.19 MJ/(m³ K). In displacements as large as classical thermal motion's, the cubic forces are 34% of the harmonic ones. The strongest bonds set that figure, which says little of a loosely held atom. Over all the modes, most of which carry little heat, the phonons' widths are on average 7.4% of their frequencies. Four-phonon collisions make 24% of the scattering of those that carry the heat.", "Half of the heat is carried by phonons below 41 cm⁻¹, and nine tenths below 69, in a spectrum that reaches 342 and whose widest gap runs from 166 to 235. Half is carried by free paths of over 44 nm, in modes that hold 0.41% of the heat capacity. Half is carried by phonons that are faster than 2.7 km/s, and half by those that live longer than 15 ps. These medians follow whichever modes still carry the heat, so more scattering can raise them.", "By frequency, 9% of the heat is carried below 20 cm⁻¹, and from there, in steps of 10 cm⁻¹, the shares are 24, 14, 25, 9, 9, 2, 1 and 2%, with 4% above 100. By branch, counted from the lowest at each wavevector, the first 6 carry 28, 22, 20, 11, 4 and 1%, and the other 66 together 13%.", "These are the 8 modes with the largest shares of the heat on this mesh of 294 wavevectors, each with its number of equivalent wavevectors, its frequency, speed and lifetime, and their joint share: branch 1 at q = (1/7, 0, 1/3), ×8, 24 cm⁻¹, 3.0 km/s, 28 ps, 7.1%; branch 4 at q = (1/7, 0, 1/3), ×8, 48 cm⁻¹, 4.7 km/s, 11 ps, 6.3%; branch 3 at q = (0, 0, 1/3), ×2, 17 cm⁻¹, 4.8 km/s, 120 ps, 5.6%; branch 3 at q = (1/7, 0, 0), ×4, 42 cm⁻¹, 4.5 km/s, 17 ps, 5.5%; branch 2 at q = (1/7, 0, 1/3), ×8, 29 cm⁻¹, 2.8 km/s, 18 ps, 4.0%; branch 1 at q = (1/7, 0, 2/3), ×8, 23 cm⁻¹, 2.1 km/s, 32 ps, 3.1%; branch 1 at q = (1/7, 0, 0), ×4, 27 cm⁻¹, 2.8 km/s, 23 ps, 2.9%; branch 2 at q = (1/7, 1/7, 1/3), ×8, 36 cm⁻¹, 2.8 km/s, 16 ps, 2.6%. The modes nearest Γ also stand for the longer waves that the mesh misses, so their shares, and those of the lowest frequencies, depend on the mesh. The four-phonon rates are sampled at random, so the lifetime and share of a mode that is scattered mostly that way can be far off.", "It would be 30% higher without four-phonon scattering, the same with one isotope of each element, and the same by relaxation times, which treat every collision as resisting the flow. Tunnelling between modes gives 16% of it, or 0.35 W/(m K), which is left out of the shares of the heat above. Our own correction for the longest sound waves, which phono3py's mesh samples poorly, gives 9% of the conductivity. In grains of 100 nm, whose walls scatter every phonon, it is 1.59 W/(m K), or 73% as much. That includes 0.35 W/(m K) of tunnelling, which was calculated again with the walls' scattering added to the modes' widths. Of the heat in those grains, tunnelling aside, half is carried below 47 cm⁻¹ and nine tenths below 89, and the lowest three branches carry 63%. With tunnelling, the conductivity within such a grain is 1.69 W/(m K) along a, 1.69 along b and 1.38 along c. Tunnelling isn't calculated again for the mean values without four-phonon scattering and with one isotope of each element, but is held at 0.35 W/(m K).", "By the fitted force constants, the lowest optical mode at Γ is 52 cm⁻¹, moving the atoms mostly perpendicular to c, with 62% of its kinetic energy on Cu (47% on Cu4) and 27% on S (15% on S3); and the lowest mode of the waves that double the cell, at the zone-boundary point q = (0, 0, 1), is 31 cm⁻¹, moving the atoms mostly perpendicular to c, with 52% of its kinetic energy on Cu (21% on Cu2 and 17% on Cu4), 31% on S (18% on S2 and 11% on S3) and 16% on As. Under 40 cm⁻¹ the fit can be off by tens of cm⁻¹, and can hide a weak instability. A mode can be low because its atoms are heavy, so these shares needn't show which atom is held most loosely.", "At 600 K its phonons are strongly damped. Heat then also shifts their frequencies, which is left out, and can change the value by a third or more. This cell is nearly made up of copies of a smaller one, whose branches it folds together, so tunnelling's share isn't settled. In our test, on structures that a learned potential relaxed and with its forces, practically pure MgO, Si and AlN in cells of 16 to 64 atoms got 11 to 25% less conductivity than in their own cells, and up to 22% of it counted as tunnelling, against under 1%.", "A separate calculation of its harmonic spectrum, by frozen waves, found no imaginary mode at its own wavevectors."]}, "run_times": {"this_property": ["Drawing of randomly displaced supercells: 2 s on 4 vCPUs (AMD EPYC).", "r²SCAN single point, 62 runs: from 33 s (72 atoms, 16 k-points) to 3.1 min (120 atoms, 3×3×3 k-mesh) on 16 vCPUs (AMD EPYC), summing to 75 min.", "phono3py and FourPhonon, phonon Boltzmann transport with three-phonon scattering and randomly sampled four-phonon processes, after a fit of force constants to given forces (24 atoms, 294 three-phonon q-points): 4.4 min on 16 vCPUs (AMD EPYC).", "Together these used 21 vCPU-hours."]}}